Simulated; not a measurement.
{"formula": "KTaS4", "space_group": "C2/c", "property": "band gap", "method": {"name": "HSE06, without phonons or spin–orbit coupling, but for the values that name the coupling", "program": "dft", "known_error": "In our tests on 150 semiconductors to which it gave 1 to 4 eV, HSE06 missed the measured gap by 0.3 eV on average, and was up to about 1 eV too narrow in ionic ones."}, "notes": ["HSE06's band edges were sought on its k-mesh, at points where the ground state's bands lie at or near their edges, and where its own levels pointed to a narrower gap. So a place that symmetry doesn't fix is usually taken from those bands, and is only rough.", "The change that spin–orbit coupling makes to the gap is from HSE06 made self-consistent with it.", "Coordinates of k are in the reciprocal axes of the conventional cell."], "values": {"band_gap_eV": 1.68, "gap_type": "indirect", "valence_top_at": "near k = (0.48, 0, 0.29)", "conduction_bottom_at": "zone-boundary point k = (0, 1, 0)", "least_direct_gap_eV": 1.85, "least_direct_gap_at": "zone-boundary point k = (0, 1, 0)", "band_gap_with_spin_orbit_eV": 1.68, "least_direct_gap_with_spin_orbit_eV": 1.85}, "structure": {"cell": {"a": 7.744, "b": 12.218, "c": 6.527, "beta": 92.62}, "sites": [["K", "4e", 0, 0.1339, 0.25], ["Ta", "4e", 0, 0.5603, 0.25], ["S", "8f", 0.1064, 0.2621, 0.6588], ["S", "8f", 0.2079, 0.4765, 0.0286]], "relaxed_in": "r²SCAN+rVV10", "starting_structure": "a calculated one from the Alexandria database"}, "ground_state": {"method": "r²SCAN+rVV10", "program": "dft", "energy_above_hull_meV_per_atom": 49, "band_gap_eV": 1.12, "band_gap_with_spin_orbit_eV": 1.13, "magnetic_order": "none"}, "run_times": {"this_property": ["HSE06 single point with band energies, 2 runs (12 atoms): 8 s (12 k-points, bands at 1 k-point) and 12 s (60 k-points, bands at 5 k-points) on 16 vCPUs.", "HSE06+SOC single point with band energies (12 atoms, 12 k-points, bands at 1 k-point): 25 s on 16 vCPUs (AMD EPYC).", "Together these used 12 vCPU-minutes."]}}